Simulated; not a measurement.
{"formula": "VCrGa", "space_group": "P3m1", "property": "magnetic ordering temperature, exchange couplings and magnons", "method": {"name": "r²SCAN linear response, with a classical Monte Carlo", "program": "The DFT code and UppASD 6.0.2"}, "notes": ["The spins are turned slightly, with all the electrons free to relax, and the energy is mapped on E = −Σ J e·e over pairs of unit vectors, so a positive J favours parallel spins.", "The Curie–Weiss temperature is much rougher than an ordering temperature, and can have the wrong sign where couplings compete.", "A coupling's neighbours are the number of such pairs that an atom of its first site has, on average.", "The remaining notes are on the crystal's structure and ground state.", "r²SCAN puts the magnetic metals Cr, Fe and Co too low in energy beside many of their compounds, so one that has been made can seem unstable, most of all where that element is among its competing phases.", "r²SCAN can give a metal moments that are too large, or that the real one lacks, and can choose the wrong order."], "caution": "Some of these results are doubtful; see the notes after them.", "values": {"neel_temperature_K": 1600, "mean_field_temperature_K": 2410, "curie_weiss_temperature_K": -4100, "model_keeps_the_order": true, "magnon_bandwidth_meV": 759, "fastest_magnon_speed_km_per_s": 200, "mean_spins_with_what_they_induce_μB": {"V": 1.49, "Cr": 1.95}, "chief_couplings": [{"pair": "V–Cr", "distance_Å": 2.53, "neighbours": 3, "spins": "opposed", "J_meV": -157.6}, {"pair": "V–Cr", "distance_Å": 3.12, "neighbours": 3, "spins": "parallel", "J_meV": -31.6}, {"pair": "V–Cr", "distance_Å": 4.1, "neighbours": 3, "spins": "parallel", "J_meV": -12.9}, {"pair": "V–V", "distance_Å": 2.62, "neighbours": 2, "spins": "opposed", "J_meV": -81.3}, {"pair": "Cr–Cr", "distance_Å": 2.62, "neighbours": 2, "spins": "opposed", "J_meV": -139.8}, {"pair": "Cr–Cr", "distance_Å": 4.97, "neighbours": 12, "spins": "opposed", "J_meV": -10.4}]}, "structure": {"cell": {"a": 4.225, "c": 2.622}, "sites": [["V", "1a", 0, 0, 0], ["Cr", "1b", "1/3", "2/3", 0.2581], ["Ga", "1c", "2/3", "1/3", 0.6135]], "relaxed_in": "r²SCAN", "starting_structure": "a calculated one from the Alexandria database"}, "ground_state": {"method": "r²SCAN", "program": "dft", "energy_above_hull_meV_per_atom": 94, "magnetic_order": "antiferromagnetic"}, "notes_on_the_results": {"notes": ["The state that began with all its spins parallel has lost its moments, and lies 63 meV per spin above this order in r²SCAN, which is far less than parallel spins do in the model. So its spins don't follow the model, and none of these values can be relied on.", "In this calculation it is a metal.", "All of one atom's couplings add up to: V +555, Cr +682 meV. In such a sum each counts as positive where it favours this order. The model fades them out between 12 and 24 Å, and each sum is of the faded ones, though the chief couplings are given whole. In the model, parallel spins lie 832 meV per spin above this order, with the structure held.", "In the model this order is stable against every small turn, so no spiral, canting or other order lies lower.", "Couplings that oppose this order cancel 30% of those that favour it. The Monte Carlo's figure is sensitive to errors in that share.", "The magnons are from linear spin-wave theory without anisotropy. The higher magnons would be broadened by the electrons' spin flips.", "The response is on a k-mesh of 1,152 points, with a smearing of 0.1 eV.", "A metal's distant couplings converge slowly. In our test on 142 metals of up to 16 atoms, by the force theorem, a k-mesh 1.5 times as fine, with the couplings faded out by 36 Å, changed the mean-field temperature by a median 1%. It changed those stiffnesses and magnon speeds that we would give as values by a median 3%, and one in ten by over 14%, and it reversed the order's stability against small turns in 9 of the metals.", "The remaining notes are on the crystal's structure and ground state.", "The crystal lies 94 meV per atom above another structure of this formula, one from Alexandria in space group I4mm."]}, "run_times": {"this_property": ["r²SCAN single point (6 atoms, 240 k-points, spin-polarised, light settings): 9 s on 4 vCPUs (Intel Xeon).", "r²SCAN single point with exchange couplings (6 atoms, 1,152 k-points, spin-polarised): 12 min on 4 vCPUs (Intel Xeon).", "UppASD, classical Heisenberg Monte Carlo temperature scan with the model's ground state and spin waves (4 spins and 5,730 couplings per cell, supercells of some thousands of spins): 9.5 min on 4 vCPUs (AMD EPYC).", "Together these used 85 vCPU-minutes."]}}